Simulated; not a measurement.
{"material": "amorphous SiO₂/largely crystalline HfO₂ with an oxide layer of 50% Pa and 50% Ta, at 3.6×10¹⁴ cations/cm²", "family": "thinner and thicker dipole layers between amorphous silica and largely crystalline hafnia", "design": {"dopant": "Ta", "codopant": "Pa", "share": 50, "cations": 4}, "added_cations_1e14_per_cm2": {"Pa": 1.81, "Ta": 1.81}, "method": "Learned potentials made this structure. NEP89 quenched the two films, and PET-MAD relaxed them, and then, with every mass set to 25 u, melted the middle of the stack at 5000 K, held it at 3200 K for 4.5 ps, cooled it to 1400 K in 9 ps and then to 100 K, and relaxed it. r²SCAN at 500 eV (PAW, Γ point, dipole correction) then relaxed it for up to 12 steps, towards 0.12 eV/Å. Atoms tagged 0 stayed where the potentials put them, and those tagged 2 moved as one body. The undoped stacks' and crystalline oxides' values were calculated beforehand in the DFT code, with the same PAW files. A threshold shift is the vacuum step of a blank, which is the same stack with a layer of HfO₂, less this stack's. The blank's layer has as many cations as this one. What HSE06 adds to the blank is taken from a blank with eight. No cell was tested for whether bonds still join the silica to the hafnia.", "check_against_measurements": "At this dose the method failed its check. With La, Al and Y, mean shifts from the blank were 0.165 V off, where predicting no shift gives 0.166, though the three came out in the measured order. From the stack with no layer, which wasn't the check's zero, they were 0.05 V off. The measured values were interpolated or scaled from other doses, and the other elements and quantities are unchecked at this one. No measured shift was compared for Pa. Measured with Ta alone, in other stacks: about +0.1 V from a cap of unknown dose (Sato et al., VLSI Symposium 2008).", "limits": "There is no silicon channel, gate metal or fixed charge, and the layer was put at the interface by hand. The potentials have no explicit long-range electrostatics. PET-MAD's energies favour large dipoles more than r²SCAN's do, so it probably exaggerates differences between layers. The slab's free faces can set its gap. The melt's height is fixed by an assumed volume for each oxide, which the added thickness mostly repeats.", "note": "This is one small glass. Its step scatters from glass to glass by 0.6 to 1.2 V, depending on the layer, so only the mean of many is a prediction. A state's shares are as the DFT code divides it among the atoms, and another division would give other shares.", "zero_of_the_shifts": "The blank only adds HfO₂ to HfO₂, which should shift nothing, yet its vacuum step lies 0.21 ± 0.05 V from that of the stack with no layer, for an unknown cause. So the zero of these shifts is unsure by about that much, and those from the blank were mostly more negative than the measured ones.", "threshold_shift_of_all_cells_V": {"mean": -0.216, "standard_error": 0.064, "cells": 125, "mean_from_the_stack_with_no_layer": -0.003}, "r2SCAN": {"vacuum_step_hafnia_less_silica_eV": -1.481, "slab_gap_eV": 2.874, "highest_filled_state_shares": {"Si": 0.02, "O": 0.94, "Hf": 0.03, "Pa": 0.0, "Ta": 0.01}, "lowest_empty_state_shares": {"Si": 0.0, "O": 0.1, "Hf": 0.0, "Pa": 0.89, "Ta": 0.0}, "threshold_shift_V": 0.329, "largest_force_left_eV_per_angstrom": 0.074, "dopants": {"Pa": {"effective_coordination_number": 4.75, "oxygen_bond_angstrom": 2.144, "share_of_its_oxygens_on_Si": 0.64, "share_of_its_oxygens_on_Hf": 0.27}, "Ta": {"effective_coordination_number": 4.36, "oxygen_bond_angstrom": 1.876, "share_of_its_oxygens_on_Si": 0.33, "share_of_its_oxygens_on_Hf": 0.44}}, "Si_O_Si_bridges": 42, "oxygens_on_one_Si": 12, "O_O_bonds": 0}, "structure_from_the_learned_potentials": {"cell_angstrom": [10.5, 10.5, 28.0], "elements": "Si O O O O Si O Si O O O O O O O O Si O O O O Si Si O Si Si Si Si O O O O O O O O O Si O O O Si Si O O O Si O Si Si Si Si O O Si O O O O O O O Si Si O O Si Si O Si O O Hf O O O Hf O O Hf O Hf Hf Hf O O O Hf Hf Hf O O O O O O O O O O O Hf O Hf Hf O O O Hf Hf O Hf O Hf O O O O O Hf Hf O O O O O Hf O O O O Hf Hf O Hf O O O O O O O Hf Hf Pa O O O O Pa Ta O O O O Ta O O", "tags": "11111001100110100000000001110111011111111100100110011011011010110000000121211111112121121212121212212222112111111121222221222111221221112222122211111111111111", "positions_angstrom": [[2.73, 0.455, 10.902], [6.666, 4.881, 11.508], [8.206, 1.105, 11.318], [2.234, 6.974, 11.9], [4.17, 0.009, 10.326], [8.188, 0.898, 6.704], [1.486, 5.811, 5.055], [3.604, 3.143, 11.346], [0.686, 3.986, 14.093], [5.612, 6.841, 7.051], [10.018, 4.666, 8.314], [8.696, 3.455, 10.357], [9.025, 2.704, 14.659], [2.063, 1.444, 7.675], [8.844, 8.865, 10.202], [3.98, 1.221, 5.726], [5.26, 0.381, 6.297], [0.76, 6.857, 7.37], [5.217, 0.581, 7.898], [10.128, 4.132, 5.808], [8.543, 2.496, 7.03], [6.962, 6.324, 7.85], [1.515, 7.2, 5.964], [6.756, 0.891, 5.892], [4.861, 9.972, 9.006], [2.71, 5.849, 10.856], [9.436, 2.06, 10.78], [7.754, 0.425, 12.735], [9.312, 0.175, 5.73], [4.774, 3.588, 10.296], [8.926, 4.532, 12.75], [2.688, 4.434, 11.656], [3.102, 7.544, 6.178], [2.814, 0.124, 12.491], [5.868, 3.089, 17.861], [2.61, 2.057, 10.7], [6.288, 9.442, 9.577], [1.583, 4.33, 15.398], [1.653, 10.345, 9.852], [10.292, 1.512, 9.466], [6.392, 5.416, 9.051], [5.518, 5.037, 10.342], [1.259, 4.335, 5.768], [4.125, 8.691, 8.313], [1.694, 5.763, 9.591], [7.865, 5.227, 6.984], [2.407, 1.551, 6.045], [9.6, 6.965, 15.358], [9.861, 3.372, 13.443], [0.943, 5.465, 8.191], [9.067, 4.085, 7.063], [7.762, 9.157, 9.009], [4.581, 8.408, 12.875], [0.387, 9.993, 7.594], [8.609, 7.59, 11.205], [1.211, 8.578, 14.158], [1.448, 0.438, 5.349], [10.27, 2.388, 12.165], [4.289, 6.112, 10.457], [7.754, 7.709, 8.283], [4.302, 2.473, 12.664], [8.077, 10.421, 8.049], [8.286, 4.735, 11.272], [6.189, 8.396, 12.692], [0.643, 8.482, 5.411], [5.111, 9.277, 5.972], [0.287, 9.986, 5.971], [4.492, 8.036, 6.856], [2.027, 2.975, 5.311], [0.948, 0.635, 8.595], [1.867, 4.512, 7.271], [2.286, 5.764, 14.937], [8.446, 9.768, 21.407], [3.371, 4.604, 17.56], [4.565, 9.761, 22.893], [10.259, 8.195, 17.838], [1.313, 1.197, 18.994], [7.904, 2.721, 19.381], [0.363, 6.06, 18.862], [4.032, 6.508, 17.696], [5.096, 1.901, 15.528], [6.736, 7.832, 18.919], [0.611, 1.006, 22.504], [3.584, 9.789, 17.4], [7.33, 1.019, 21.123], [8.223, 4.709, 17.188], [0.72, 4.779, 16.736], [5.862, 1.014, 22.517], [9.484, 6.296, 17.281], [3.203, 6.252, 21.412], [4.997, 8.422, 18.062], [1.756, 9.754, 22.931], [8.166, 6.288, 19.311], [4.565, 6.255, 22.894], [2.981, 2.714, 19.232], [1.757, 6.251, 22.931], [7.635, 1.026, 17.028], [7.01, 6.267, 22.945], [1.76, 2.752, 22.93], [2.803, 6.365, 19.348], [4.615, 4.511, 20.929], [0.613, 8.004, 22.508], [4.611, 1.009, 20.932], [0.612, 4.504, 22.507], [3.879, 2.58, 17.239], [4.813, 6.663, 15.81], [4.568, 2.763, 22.886], [6.589, 4.309, 15.002], [7.258, 2.47, 15.516], [1.337, 7.89, 18.985], [2.632, 3.126, 15.655], [6.668, 1.218, 18.774], [3.906, 9.824, 15.34], [1.595, 4.464, 18.704], [9.858, 1.018, 20.92], [2.432, 1.001, 17.297], [9.862, 8.013, 20.924], [4.615, 8.004, 20.935], [9.815, 9.768, 22.878], [5.862, 4.514, 22.519], [8.448, 6.267, 21.412], [5.709, 6.008, 18.669], [7.333, 8.015, 21.127], [7.011, 2.765, 22.939], [7.008, 9.765, 22.936], [6.83, 7.602, 14.0], [7.122, 4.484, 18.763], [7.541, 9.807, 19.18], [2.084, 1.004, 21.116], [9.816, 6.262, 22.886], [10.288, 0.198, 18.374], [8.446, 2.768, 21.408], [3.201, 9.755, 21.414], [2.467, 9.709, 19.274], [8.935, 9.726, 17.404], [2.522, 7.934, 17.297], [9.86, 4.516, 20.923], [2.089, 8.002, 21.122], [7.333, 4.521, 21.128], [2.085, 4.503, 21.117], [0.431, 2.929, 18.865], [9.818, 2.764, 22.88], [5.864, 8.011, 22.521], [3.201, 2.756, 21.409], [4.425, 0.75, 13.862], [8.814, 6.104, 10.565], [6.359, 10.019, 12.562], [7.814, 7.876, 17.29], [6.985, 7.671, 11.504], [2.957, 7.364, 13.854], [5.938, 5.969, 14.528], [4.623, 5.778, 13.321], [4.878, 0.714, 18.037], [6.974, 1.414, 13.811], [8.878, 9.931, 13.21], [9.85, 8.46, 14.23], [9.497, 9.744, 15.574], [9.51, 7.592, 12.522]]}, "structure_after_r2SCAN": {"cell_angstrom": [10.5, 10.5, 28.0], "elements": "Si O O O O Si O Si O O O O O O O O Si O O O O Si Si O Si Si Si Si O O O O O O O O O Si O O O Si Si O O O Si O Si Si Si Si O O Si O O O O O O O Si Si O O Si Si O Si O O Hf O O O Hf O O Hf O Hf Hf Hf O O O Hf Hf Hf O O O O O O O O O O O Hf O Hf Hf O O O Hf Hf O Hf O Hf O O O O O Hf Hf O O O O O Hf O O O O Hf Hf O Hf O O O O O O O Hf Hf Pa O O O O Pa Ta O O O O Ta O O", "tags": "11111001100110100000000001110111011111111100100110011011011010110000000121211111112121121212121212212222112111111121222221222111221221112222122211111111111111", "positions_angstrom": [[2.711, 0.471, 10.869], [6.681, 4.917, 11.483], [8.21, 1.107, 11.164], [2.322, 7.008, 11.891], [4.163, 0.024, 10.32], [8.188, 0.898, 6.704], [1.486, 5.811, 5.055], [3.606, 3.146, 11.282], [0.709, 4.021, 13.956], [5.612, 6.841, 7.051], [10.018, 4.666, 8.314], [8.652, 3.464, 10.274], [9.031, 2.753, 14.559], [2.063, 1.444, 7.675], [8.907, 8.887, 10.126], [3.98, 1.221, 5.726], [5.26, 0.381, 6.297], [0.76, 6.857, 7.37], [5.217, 0.581, 7.898], [10.128, 4.132, 5.808], [8.543, 2.496, 7.03], [6.962, 6.324, 7.85], [1.515, 7.2, 5.964], [6.756, 0.891, 5.892], [4.861, 9.972, 9.006], [2.726, 5.864, 10.833], [9.429, 2.091, 10.683], [7.822, 0.441, 12.59], [9.312, 0.175, 5.73], [4.798, 3.58, 10.262], [8.95, 4.574, 12.656], [2.7, 4.434, 11.609], [3.102, 7.544, 6.178], [2.807, 0.15, 12.458], [6.074, 3.161, 17.479], [2.604, 2.069, 10.629], [6.29, 9.449, 9.573], [1.649, 4.435, 15.2], [1.628, 10.336, 9.854], [10.306, 1.552, 9.396], [6.412, 5.395, 9.035], [5.522, 5.038, 10.312], [1.259, 4.335, 5.768], [4.125, 8.691, 8.313], [1.68, 5.779, 9.594], [7.865, 5.227, 6.984], [2.407, 1.551, 6.045], [9.696, 7.028, 15.172], [9.868, 3.404, 13.344], [0.943, 5.465, 8.191], [9.067, 4.085, 7.063], [7.762, 9.161, 8.991], [4.66, 8.484, 12.668], [0.387, 9.993, 7.594], [8.68, 7.579, 11.077], [1.291, 8.644, 13.971], [1.448, 0.438, 5.349], [10.247, 2.399, 12.078], [4.29, 6.102, 10.372], [7.754, 7.709, 8.283], [4.308, 2.445, 12.58], [8.077, 10.421, 8.049], [8.296, 4.755, 11.186], [6.263, 8.394, 12.5], [0.643, 8.482, 5.411], [5.111, 9.277, 5.972], [0.287, 9.986, 5.971], [4.492, 8.036, 6.856], [2.027, 2.975, 5.311], [0.948, 0.635, 8.595], [1.867, 4.512, 7.271], [2.351, 5.851, 14.715], [8.605, 9.893, 21.157], [3.537, 4.722, 17.349], [4.724, 9.886, 22.643], [10.404, 8.261, 17.588], [1.489, 1.296, 18.757], [8.013, 2.844, 19.139], [0.538, 6.178, 18.681], [4.179, 6.626, 17.464], [5.125, 1.842, 15.32], [6.889, 7.946, 18.684], [0.77, 1.132, 22.254], [3.75, 9.89, 17.177], [7.49, 1.144, 20.874], [8.33, 4.837, 16.927], [0.823, 4.909, 16.552], [6.022, 1.139, 22.268], [9.642, 6.373, 17.095], [3.362, 6.377, 21.163], [5.163, 8.53, 17.808], [1.915, 9.879, 22.682], [8.328, 6.392, 19.052], [4.724, 6.381, 22.645], [3.151, 2.828, 18.99], [1.917, 6.376, 22.682], [7.777, 1.057, 16.845], [7.17, 6.393, 22.696], [1.92, 2.878, 22.681], [2.967, 6.508, 19.108], [4.774, 4.636, 20.68], [0.773, 8.13, 22.258], [4.771, 1.134, 20.682], [0.772, 4.629, 22.257], [4.006, 2.688, 16.982], [4.887, 6.757, 15.545], [4.728, 2.888, 22.637], [6.557, 4.298, 14.813], [7.26, 2.5, 15.39], [1.473, 8.022, 18.744], [2.71, 3.258, 15.488], [6.811, 1.297, 18.584], [3.977, 9.764, 15.091], [1.758, 4.578, 18.492], [10.017, 1.144, 20.67], [2.591, 1.095, 17.05], [10.022, 8.138, 20.675], [4.775, 8.129, 20.685], [9.975, 9.893, 22.628], [6.021, 4.639, 22.27], [8.608, 6.392, 21.163], [5.864, 6.124, 18.415], [7.493, 8.141, 20.877], [7.17, 2.89, 22.69], [7.167, 9.89, 22.687], [6.912, 7.635, 13.814], [7.25, 4.598, 18.493], [7.712, 9.916, 18.981], [2.244, 1.129, 20.866], [9.976, 6.387, 22.636], [10.506, 0.197, 18.209], [8.606, 2.893, 21.159], [3.36, 9.88, 21.164], [2.671, 9.82, 19.035], [9.096, 9.829, 17.192], [2.665, 8.051, 17.049], [10.019, 4.641, 20.674], [2.248, 8.128, 20.873], [7.492, 4.646, 20.879], [2.244, 4.629, 20.868], [0.608, 3.024, 18.616], [9.978, 2.889, 22.63], [6.023, 8.136, 22.272], [3.36, 2.881, 21.159], [4.571, 0.676, 13.639], [8.862, 6.09, 10.452], [6.46, 10.012, 12.395], [7.951, 8.024, 17.069], [7.044, 7.64, 11.329], [3.063, 7.527, 13.79], [6.01, 5.978, 14.291], [4.661, 5.874, 13.127], [5.027, 0.822, 17.846], [7.024, 1.4, 13.672], [8.963, 9.965, 13.044], [9.94, 8.516, 14.06], [9.679, 9.851, 15.375], [9.585, 7.596, 12.387]]}, "run_times": ["melt and quench of 2 cells with the learned potential PET-MAD, 64 runs (158 atoms): 1,996 to 6,061 s each on 4 vCPUs (AMD EPYC, Intel Xeon).", "r²SCAN relaxation, 128 runs (158 atoms): 222 to 3,724 s each on 16 vCPUs (AMD EPYC, Intel Xeon).", "HSE06 single point, 4 runs (158 atoms): 370 to 707 s each on 16 vCPUs (AMD EPYC, Intel Xeon)."]}